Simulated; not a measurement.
{"formula": "Pr2Br5", "space_group": "P2_1/m", "property": "orbital make-up of the electronic states", "method": {"name": "r²SCAN+rVV10, with Löwdin's projections of the states", "program": "our DFT code", "known_error": "In our tests on 61 crystals, our DFT code and VASP agreed within 0.05 eV on a centre and 1 point on a share nine times in ten, but another choice of orbitals often changes a share by 10 to 60% of itself, and typically moves a centre by 0.1 eV, or by 0.3 for an early metal's d and 0.7 for a metal's p."}, "notes": ["Our DFT code projects the states on free atoms' orbitals, made orthogonal by Löwdin's method, and our own script averages over energy, so counts and shares are approximate.", "A shell's centre is the mean energy of the middle 80% of its filled states, over all its element's atoms, and its marks are the means around their 10% and 90% points. Its count includes its share of the bonds, so a formally empty shell has one too.", "Energies are from the valence-band top, and states are counted down to −17 eV. A shell may have gaps between its marks, so its centre is a mean and needn't be a level. Weight in a distant band can pull a mark far out, and the centre too.", "The shares of the highest filled and the lowest empty state are means over any states that are degenerate with them. Those within 0.3 eV can differ, since a flatter band nearby can outweigh that state.", "The rest of the states lies in shells that aren't named, such as most elements' outer s, or in no orbital, as between the atoms. Most metals' empty p shells aren't projected on, so their neighbours' counts and shares take in part of that weight.", "The d shell of Pr is wide enough to take in part of the neighbours' states, so its weight in the filled states can be too high.", "These states are calculated without spin–orbit coupling, which would split Br 4p.", "The remaining notes are on the crystal's structure and ground state.", "Pr is calculated as trivalent, with its 4f electrons held in the core, so their moment and levels are left out. Its PAW file is pslibrary's, regenerated with an added f projector that was set by agreement with VASP.", "r²SCAN+rVV10 can choose the wrong magnetic order, or give one to a crystal that really has none."], "caution": "The crystal's structure or ground state is in some doubt; see the notes after the results.", "structure": {"cell": {"a": 7.809, "b": 4.186, "c": 13.334, "beta": 91.17}, "sites": [["Pr", "2e", 0.0754, 0.25, 0.3404], ["Pr", "2e", 0.576, 0.25, 0.8387], ["Br", "2e", 0.149, 0.25, 0.1187], ["Br", "2e", 0.1711, 0.25, 0.7291], ["Br", "2e", 0.4568, 0.25, 0.3236], ["Br", "2e", 0.6509, 0.25, 0.0695], ["Br", "2e", 0.8072, 0.25, 0.51]], "relaxed_in": "r²SCAN+rVV10", "starting_structure": "a calculated one from the Materials Project"}, "values": {"filled_shells": {"Pr 5d": {"electrons_per_atom": 1.9, "centre_eV": null, "lower_mark_eV": null, "upper_mark_eV": -0.1}, "Br 4p": {"electrons_per_atom": 5.3, "centre_eV": -4.33, "lower_mark_eV": -5.6, "upper_mark_eV": -3.2}}, "shares_within_0.3_eV_of_the_valence_band_top_percent": {"Pr 5d": 79, "Br 4p": 11, "the rest": 9}, "shares_within_0.3_eV_of_the_conduction_band_bottom_percent": {"Pr 5d": 85, "Br 4p": 7, "the rest": 7}, "shares_of_the_highest_filled_state_percent": {"Pr 5d": 82, "Br 4p": 11, "the rest": 7}, "shares_of_the_lowest_empty_state_percent": {"Pr 5d": 83, "Br 4p": 8, "the rest": 8}}, "ground_state": {"method": "r²SCAN+rVV10", "program": "our DFT code", "energy_above_hull_meV_per_atom": 0, "magnetic_order_without_4f_moments": "antiferromagnetic", "kind_of_order_is_decided_in_this_method": false}, "notes_on_the_results": {"notes": ["Part of Pr 5d lies far down, among the s bands, which pull its lower mark down to −12.2 eV, and can pull its centre too, which comes out at −4.26 eV, so neither is given as a value.", "The remaining notes are on the crystal's structure and ground state.", "The magnetic order is undecided, since the lowest states are too close to rank with confidence.", "The gap depends on the order: in r²SCAN+rVV10 and on the same k-points, another state, with a net moment of 1.0 μB per formula unit, has a gap that is 0.24 eV narrower.", "Where a spin is spread over several atoms, as here, the gap in r²SCAN+rVV10 was typically about half of HSE06's in our tests."]}, "run_times": {"this_property": ["Our DFT code, r²SCAN+rVV10 single point with density of states (28 atoms, 63 k-points, 260-point k-mesh for the density of states, spin-polarised): 4.0 min on 16 vCPUs (AMD EPYC)."]}}